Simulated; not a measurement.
{"formula": "V4MoRh5", "space_group": "P4/mmm", "property": "relaxed structure and formation energy", "method": {"name": "r²SCAN", "program": "dft", "known_error": "On magnetic metals in our tests, it missed measured formation enthalpies by 0.08 eV per atom and volumes by 2% on average. Its competing phases and elements may have used any of our builds. Put on one zero, their energies agreed within 0.13 meV per atom in nine of ten, but about one magnetic run in fifty ended in another state."}, "notes": ["A learned potential took the relaxation's first steps, and DFT finished it. No distortion of lower symmetry was looked for, except any that an order of spins or orbitals brings, so the crystal may be unstable against one.", "The hull is built from a list of measured and predicted phases of these elements, in the same method. Most of those were relaxed by a learned potential and then loosely by DFT, which in a few left the potential's cell as it was.", "In our tests the cohesive energies of 22 transition metals missed by 0.4 eV per atom on average, and a compound carries its elements' errors in proportion.", "The states at the Fermi level are averaged over about 0.1 eV.", "A label such as V1 counts that element's sites, in the structure's order.", "The formation energy is relative to bcc V, bcc Mo and fcc Rh.", "Our list of phases has no other structure of this formula, so none was compared."], "caution": "Some of these results are doubtful; see the notes after them.", "values": {"formation_energy_eV_per_atom": -0.365, "energy_above_hull_meV_per_atom": 30, "cohesive_energy_eV_per_atom": 5.52, "band_gap_eV": 0.0, "states_at_fermi_level_per_eV_per_atom": 0.82, "unenhanced_sommerfeld_coefficient_mJ_per_K2_per_mol_of_atoms": 1.94, "density_g_per_cm3": 9.85, "volume_Å3_per_atom": 13.72, "magnetic_order": "antiferromagnetic", "kind_of_order_is_decided_in_this_method": true, "net_moment_μB_per_formula_unit": 0.0, "dimensions_of_bonding": 3, "is_polar": false, "nearest_neighbours_Å": {"V–Rh": 2.64, "Mo–Mo": 2.73}, "neighbours": {"V1": "8 Rh (4 at 2.64 and 4 at 2.65 Å) and 4 V at 2.73 Å [cuboctahedron]", "V2": "8 Rh (4 at 2.64 and 4 at 2.65 Å) and 4 V at 2.73 Å [cuboctahedron]", "Mo": "4 Mo at 2.73 Å and 8 Rh at 2.75 Å [cuboctahedron]", "Rh1": "8 V at 2.65 Å and 4 Rh at 2.73 Å [cuboctahedron]", "Rh2": "4 V at 2.64 Å, 4 Rh at 2.73 Å and 4 Mo at 2.75 Å [cuboctahedron]", "Rh3": "8 V (4 at 2.64 and 4 at 2.65 Å) and 4 Rh at 2.73 Å [cuboctahedron]"}, "shortest_distances_of_other_pairs_Å": {"V–Mo": 3.75}, "lowest_mixture_of_other_formulas": [{"formula": "VRh", "space_group": "Cmmm", "share_of_atoms": 0.673, "formation_energy_eV_per_atom": -0.442, "structure_is_from": "the Materials Project"}, {"formula": "VRh3", "space_group": "P6_3/mmc", "share_of_atoms": 0.218, "formation_energy_eV_per_atom": -0.424, "structure_is_from": "the Materials Project"}, {"formula": "VMo11", "space_group": "Immm", "share_of_atoms": 0.109, "formation_energy_eV_per_atom": -0.041, "structure_is_by_analogy": true}], "energy_above_that_mixture_meV_per_atom": 30}, "structure": {"cell": {"a": 2.734, "c": 18.359}, "sites": [["V", "2g", 0, 0, 0.2043], ["V", "2g", 0, 0, 0.4015], ["Mo", "1a", 0, 0, 0], ["Rh", "1d", 0.5, 0.5, 0.5], ["Rh", "2h", 0.5, 0.5, 0.1064], ["Rh", "2h", 0.5, 0.5, 0.3034]], "relaxed_in": "r²SCAN", "before_relaxation": {"source": "a calculated one from the Alexandria database", "space_group": "P4/mmm", "cell": {"a": 2.748, "c": 18.484}, "sites": [["V", "2g", 0, 0, 0.2049], ["V", "2g", 0, 0, 0.4017], ["Mo", "1a", 0, 0, 0], ["Rh", "1d", 0.5, 0.5, 0.5], ["Rh", "2h", 0.5, 0.5, 0.1065], ["Rh", "2h", 0.5, 0.5, 0.3039]]}}, "notes_on_the_results": {"notes": ["The VRh₃ in the mixture lies 9 meV per atom below a measured form, which is in space group Pm-3m (COD 1523066).", "Only some starts reach its moments, and DFT often gives such a metal moments that the real one lacks, so this one's may not be real.", "In its magnetic order, a distortion strains the crystal by up to 0.3% and shifts atoms by up to 0.02 Å, which is averaged out in the structure that is given."]}, "run_times": {"relaxation_and_ground_state": ["The learned potential PET-OMat, first guess at the structure, which DFT may not use (10 atoms): 10 s on 4 vCPUs (AMD EPYC).", "r²SCAN single point, 21 runs (10 atoms): from 11 s (72 k-points, spin-polarised) to 60 s (392 k-points, spin-polarised, light settings) on 4 vCPUs, summing to 11 min.", "r²SCAN single point, 17 runs: from 16 s (40 atoms, 128 k-points, light settings) to 84 s (40 atoms, 160 k-points, spin-polarised) on 16 vCPUs (AMD EPYC), summing to 10 min.", "r²SCAN relaxation, 15 runs: from 13 s (10 atoms, 288 k-points, spin-polarised, 2 steps) to 2.2 min (40 atoms, 160 k-points, spin-polarised, 4 steps) on 16 vCPUs, summing to 7.6 min.", "r²SCAN single point with band energies (40 atoms, 160 k-points, bands at 124 k-points, spin-polarised): 3.6 min on 16 vCPUs (AMD EPYC).", "Together these used 6.5 vCPU-hours."]}}